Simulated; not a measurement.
{"formula": "Yb2FeSbO7", "space_group": "Imma", "property": "Mössbauer parameters", "of": {"nucleus": "121Sb"}, "method": {"name": "r²SCAN", "program": "dft", "known_error": "In our tests its isomer shifts missed 16 measured ones by 0.5 mm/s on average, and its quadrupole couplings missed 83 measured ones of various elements, three of them Sb's, by 10% in the median."}, "notes": ["The parameters are for atoms at rest. Velocities are for the γ ray of 37.13 keV. They are calculated without the U, on the structure and in the magnetic order that r²SCAN+U gave. The coupling is eQVzz, for the ground level's tabulated quadrupole moment Q of −543 mb (Stone, IAEA, INDC(NDS)-0833, 2021).", "The hyperfine field rests on the calculated magnetic order, leaves out its orbital and dipolar parts, and isn't given as a value. At Sb in Pd₂MnSb it was 15% too large (Phys. Rev. C 13, OSTI 7362589).", "The isomer shift is against InSb, from the density at the nucleus by a straight line that is fitted to the measured shifts of 16 sites. In our tests that line put InSb itself at +0.47 mm/s, and not at zero. How well it ranks similar crystals hasn't been tested.", "Spin–orbit coupling is left out, which can move the gradients at and beside Yb and Sb. In our tests it moved some heavy elements' by next to nothing, and Bi's in Bi₂Se₃ by over half.", "The gradients are those of the magnetic state, whose order, uneven filling of the orbitals or slight distortion can give a site a gradient or an asymmetry that the structure's symmetry forbids.", "The remaining notes are on the crystal's structure and ground state.", "r²SCAN binds trivalent Yb too weakly, by about 0.6 eV for each Yb atom beyond its usual error, and divalent YbCl₂ by 0.4, in our tests against measurement. It also puts Yb's filled 4f levels too high, which narrows the gap of a compound of divalent Yb or closes it.", "The ground state's two gaps alone don't show whether spin–orbit coupling has inverted the bands.", "Beside the open 4f shell of trivalent Ce, Eu or Yb, the gap in r²SCAN+U usually opens at the 4f levels, and was 4 to 8 times too narrow in our tests on five oxides.", "r²SCAN+U can choose the wrong magnetic order, or give one to a crystal that really has none."], "caution": "Some of these results are doubtful; see the notes after them.", "values": {"sites": {"Sb": {"isomer_shift_mm_per_s": 7.87, "quadrupole_coupling_mm_per_s": -5.61, "Vzz_1e21_V_per_m2": 12.8, "asymmetry": 0.36, "Vzz_axis": "along b", "contact_hyperfine_field_T": null}}}, "structure": {"cell": {"a": 7.118, "b": 7.264, "c": 10.134}, "sites": [["Yb", "4a", 0, 0, 0], ["Yb", "4c", 0.25, 0.25, 0.25], ["Fe", "4d", 0.25, 0.25, 0.75], ["Sb", "4b", 0, 0, 0.5], ["O", "4e", 0, 0.25, 0.1271], ["O", "4e", 0, 0.25, 0.4203], ["O", "4e", 0, 0.25, 0.8396], ["O", "16j", 0.2058, 0.0347, 0.626]], "relaxed_in": "r²SCAN+U (U = 2.5 eV on Fe)", "starting_structure": "a calculated one from the Alexandria database"}, "ground_state": {"method": "r²SCAN+U", "program": "dft", "energy_above_hull_meV_per_atom": 1, "magnetic_order": "ferrimagnetic", "kind_of_order_is_decided_in_this_method": false}, "notes_on_the_results": {"notes": ["At Sb, a coarser mesh of k-points changes the quadrupole coupling by 0.48 mm/s.", "At Sb the calculation gives a contact hyperfine field of −7.8 T, counted as positive along the crystal's net spin moment.", "By the DFT code in r²SCAN the crystal is a metal, with moments of up to 1.46 μB, so these values are of another state than the DFT code's in r²SCAN+U.", "The remaining notes are on the crystal's structure and ground state.", "The magnetic order is undecided, since the lowest states are too close to rank with confidence.", "The electrons with a U may settle in several states, and this is the lowest that a search found in this cell."]}, "run_times": {"this_property": ["r²SCAN single point (22 atoms, 48 k-points, spin-polarised): 8.3 min on 16 vCPUs (Intel Xeon).", "r²SCAN single point, 2 runs (22 atoms, 7×7×7 k-mesh, spin-polarised): 19 to 44 min each on 32 vCPUs (Intel Xeon).", "r²SCAN single point, with its SCF unconverged, 2 runs (22 atoms, 7×7×7 k-mesh, spin-polarised): 7.9 to 11 min each on 16 vCPUs (Intel Xeon).", "r²SCAN single point with electric field gradients, with its SCF unconverged, 5 runs (22 atoms, spin-polarised): from 9.2 min (7×7×7 k-mesh) to 45 min (9×9×9 k-mesh) on 16 vCPUs (Intel Xeon), summing to 97 min.", "r²SCAN single point with electric field gradients, 3 runs (22 atoms, spin-polarised): from 21 min to 47 min (both of those: 7×7×7 k-mesh) on 32 vCPUs (Intel Xeon), summing to 1.8 h.", "Together these used 124 vCPU-hours."]}}